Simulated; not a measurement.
{"formula": "Sr2Cr(CO3)F5", "space_group": "P2_1/c", "property": "band gap", "method": {"name": "HSE06, without phonons or spin–orbit coupling", "program": "dft", "known_error": "In our tests on 44 magnetic insulators of 3d metals, HSE06 missed the measured gap, mostly an edge of absorption, by 0.7 eV on average, and was usually too wide."}, "notes": ["The least direct gap is taken within one spin.", "HSE06's band edges were sought on its k-mesh, at points where the ground state's bands lie at or near their edges, and where its own levels pointed to a narrower gap. So a place that symmetry doesn't fix is usually taken from those bands, and is only rough.", "Excitations within a partly filled d shell can absorb light far below this gap.", "Coordinates of k are in the reciprocal axes of the conventional cell.", "The remaining notes are on the crystal's structure and ground state.", "r²SCAN+U can choose the wrong magnetic order, or give one to a crystal that really has none."], "caution": "The crystal's structure or ground state is in some doubt; see the notes after the results.", "values": {"band_gap_eV": 5.84, "gap_type": "indirect, but nearly direct", "valence_top_at": "near k = (0.21, 0, −0.3)", "conduction_bottom_at": "near k = (0.5, 0.39, 0)", "least_direct_gap_eV": 5.86, "least_direct_gap_at": "near k = (0.34, 0, −0.53)", "sizes_of_the_largest_moments_within_atomic_spheres_μB": {"Cr": 2.41}}, "structure": {"cell": {"a": 5.518, "b": 8.792, "c": 13.646, "beta": 105.71}, "sites": [["Sr", "4e", 0.1918, 0.1076, 0.4033], ["Sr", "4e", 0.1925, 0.6407, 0.4124], ["Cr", "4e", 0.3044, 0.6293, 0.6691], ["C", "4e", 0.3197, 0.1251, 0.6378], ["O", "4e", 0.0875, 0.1213, 0.5843], ["O", "4e", 0.3648, 0.1303, 0.7354], ["O", "4e", 0.4953, 0.1237, 0.5926], ["F", "4e", 0.0226, 0.1289, 0.9331], ["F", "4e", 0.1688, 0.7163, 0.236], ["F", "4e", 0.1745, 0.035, 0.2289], ["F", "4e", 0.3921, 0.7162, 0.085], ["F", "4e", 0.4146, 0.0128, 0.0846]], "relaxed_in": "r²SCAN+U (U = 1 eV on Cr)", "starting_structure": "a calculated one from the Materials Project"}, "ground_state": {"method": "r²SCAN+U", "program": "dft", "energy_above_hull_meV_per_atom": 0, "band_gap_eV": 4.17, "magnetic_order": "ferromagnetic", "kind_of_order_is_decided_in_this_method": false}, "notes_on_the_results": {"notes": ["Both edges belong to the majority spin.", "The remaining notes are on the crystal's structure and ground state.", "The magnetic order is undecided, since the lowest states are too close to rank with confidence.", "The gap depends on the order: in r²SCAN+U and on the same k-points, another state, with opposed spins and no net moment, has a gap that is 0.08 eV wider."]}, "run_times": {"this_property": ["HSE06 single point with band energies (48 atoms, 18 k-points, bands at 10 k-points, spin-polarised): 1.8 min on 32 vCPUs (AMD EPYC)."]}}